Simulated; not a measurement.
{"formula": "BaTm2Te4", "space_group": "Pnma", "property": "relaxed structure and formation energy", "method": {"name": "r²SCAN+rVV10", "program": "our DFT code"}, "notes": ["A learned potential took the relaxation's first steps, and DFT finished it. No distortion of lower symmetry was looked for, except any that an order of spins or orbitals brings, so the crystal may be unstable against one.", "The values with spin–orbit coupling rest on a further run, with no atom moved. All the others leave it out. In our tests on six compounds, our DFT code and VASP differed by 0.01 eV per atom on average in the coupling's effect on the formation energy.", "The hull is built from a list of measured and predicted phases of these elements, in the same method. Most of those were relaxed by a learned potential and then loosely by DFT, which in a few left the potential's cell as it was.", "A label such as Tm1 counts that element's sites, in the structure's order.", "The formation energy is relative to bcc Ba, hcp Tm (taken without spin, though weak 5d moments would lower that metal by about 25 meV per atom in r²SCAN with 4f frozen) and trigonal Te.", "Our list of phases has no other structure of this formula, so none was compared.", "Tm is calculated as trivalent, with its 4f electrons held in the core, so their moment and levels are left out. Its PAW file is pslibrary's, regenerated with an added f projector that was set by agreement with VASP.", "Holding 4f in the core leaves false steps in formation energy from one lanthanide to the next. The energy above the hull mostly cancels these steps. A frozen 4f shell overstates the lanthanides' contraction. In our r²SCAN tests against measured cells, insulators' volumes were typically 2% too large with Pr or Nd and 1 to 2% too small with Dy to Tm, against 0.5% too large with Y, La or Lu. Tm's empty 4f level may really lie below the conduction band, and narrow the gap.", "Without spin–orbit coupling, a narrow gap in r²SCAN+rVV10 of a compound of Sb, Te, Hg or Tl can be too wide as well as too narrow.", "With spin–orbit coupling a gap in r²SCAN+rVV10 is usually too narrow, so it needn't be nearer the real one than the gap without.", "Its values with spin–orbit coupling are our DFT code's without it, plus the changes that VASP finds in r²SCAN, since our DFT code can't add it with our PAW files that hold 4f electrons in the core."], "structure": {"cell": {"a": 13.605, "b": 4.403, "c": 16.011}, "sites": [["Ba", "4c", 0.2381, 0.25, 0.1702], ["Tm", "4c", 0.0577, 0.25, 0.3903], ["Tm", "4c", 0.0815, 0.25, 0.9037], ["Te", "4c", 0.0909, 0.25, 0.5754], ["Te", "4c", 0.296, 0.25, 0.8426], ["Te", "4c", 0.3742, 0.25, 0.5286], ["Te", "4c", 0.472, 0.25, 0.2842]], "relaxed_in": "r²SCAN+rVV10", "before_relaxation": {"source": "a measured one from the Crystallography Open Database", "space_group": "Pnma", "cell": {"a": 13.568, "b": 4.406, "c": 15.999}, "sites": [["Ba", "4c", 0.2385, 0.25, 0.1698], ["Tm", "4c", 0.0587, 0.25, 0.3905], ["Tm", "4c", 0.0812, 0.25, 0.9036], ["Te", "4c", 0.0909, 0.25, 0.576], ["Te", "4c", 0.2953, 0.25, 0.8413], ["Te", "4c", 0.3733, 0.25, 0.5286], ["Te", "4c", 0.4727, 0.25, 0.2842]]}}, "values": {"formation_energy_eV_per_atom": -1.814, "energy_above_hull_meV_per_atom": 0, "band_gap_eV": 1.03, "gap_is_direct": true, "least_direct_gap_eV": 1.03, "density_g_per_cm3": 6.83, "volume_Å3_per_atom": 34.26, "magnetic_order_without_4f_moments": "none", "formation_energy_with_spin_orbit_eV_per_atom": -1.798, "band_gap_with_spin_orbit_eV": 0.79, "least_direct_gap_with_spin_orbit_eV": 0.79, "dimensions_of_bonding": 3, "is_polar": false, "nearest_neighbours_Å": {"Tm–Te": 3.0, "Ba–Te": 3.51}, "neighbours": {"Ba": "8 Te at 3.51 to 3.69 Å", "Tm1 and Tm2": "6 Te at 3.00 to 3.08 Å [TmTe₆ octahedron, angles 85 to 99°]", "Te1, Te3 and Te4": "3 Tm at 3.00 to 3.04 Å and 2 Ba at 3.51 to 3.69 Å", "Te2": "3 Tm (2 at 3.06 and 1 at 3.08 Å) and 2 Ba at 3.56 Å"}, "lowest_mixture_of_other_formulas": [{"formula": "Tm2Te3", "space_group": "Fddd", "share_of_atoms": 0.714, "formation_energy_eV_per_atom": -1.635, "structure_is_from": "the Materials Project"}, {"formula": "BaTe", "space_group": "Fm-3m", "share_of_atoms": 0.286, "formation_energy_eV_per_atom": -2.114, "structure_is_from": "the Materials Project"}], "energy_above_that_mixture_meV_per_atom": -43}, "measured": ["Measured at an unlisted temperature: a = 13.568 Å, b = 4.406 Å and c = 15.999 Å (Journal of Alloys and Compounds 303, 432, 2000; COD 1521661). The relaxed volume is 0.3% larger. In the measured cell, the relaxed fractional coordinates put every atom within 0.03 Å of its measured place.", "Measured: volume 34.16 Å³/atom (diffraction)."], "notes_on_the_results": {"notes": ["Through its 8 Te, Ba shares faces with 2 Ba and 2 Tm, edges with 5 Tm, and corners with 2 Ba and 8 Tm. Through its 6 Te, Tm1 shares faces with 2 Ba, edges with 4 Tm, and corners with 6 Ba and 4 Tm (Tm–Te–Tm 122 to 133°). Through its 6 Te, Tm2 shares edges with 5 Ba and 4 Tm, and corners with 2 Ba and 4 Tm (Tm–Te–Tm 122 to 133°).", "The relaxed crystal is itself among the listed phases, one from the Materials Project, and the Materials Project or the COD lists a sample in its space group.", "No moments survive from a start with parallel spins.", "The band gap is direct, at Γ.", "In VASP's r²SCAN, the gap with spin–orbit coupling is 0.82 eV, against 1.05 eV without it. Its band edges weren't searched for again with spin–orbit coupling, so its gap with that may be too wide."], "on_the_method": {"known_error": "On compounds with a large volume per atom in our tests, it missed measured formation enthalpies by 0.06 eV per atom and volumes by 1.7% on average. Its competing phases and elements may have used any of our builds. Put on one zero, their energies agreed within 0.13 meV per atom in nine of ten, but about one magnetic run in fifty ended in another state."}}, "run_times": {"relaxation_and_ground_state": ["The learned potential PET-OMat, first guess at the structure, which DFT may not use (28 atoms): 9 s on 4 vCPUs (Intel Xeon).", "Our DFT code, r²SCAN+rVV10 single point, 2 runs (28 atoms): 21 s (12 k-points, spin-polarised) and 26 s (60 k-points) on 16 vCPUs (AMD EPYC).", "Our DFT code, r²SCAN+rVV10 relaxation (28 atoms, 12 k-points, 5 steps): 23 s on 16 vCPUs (AMD EPYC).", "Our DFT code, r²SCAN+rVV10 single point with band energies, 2 runs (28 atoms, 12 k-points): 16 s (bands at 4 k-points) and 26 s (bands at 29 k-points) on 16 vCPUs (AMD EPYC)."]}}